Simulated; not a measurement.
{"step": "CHCCHO* + O* → CHCCO* + OH*", "face": "Rh(100)", "about": "Part of a network of reactions for the thermal atomic layer deposition of Rh on itself. The slab was cut from the crystal at rev-vdW-DF2's lattice (a = 3.811 Å), and is 7.6 Å thick, with its lowest 60% of atoms held. In rev-vdW-DF2 its surface energy is 14% above that of the lowest face that was tried, (111). In rev-vdW-DF2's tests of this slab with Cl, CO and an adatom, a finer k-mesh than the energies' moved an energy of adsorption by up to 0.01 eV (0.6%), a wider cell (where the site was the same) by 0.007 eV (0.4%), and more held layers by 0.02 eV (1.1%), where the percentages are of those energies' mean size.", "method": "Plane-wave PAW DFT in our DFT code. rev-vdW-DF2 made the structures and vibrations, from starts that learned potentials proposed, and r²SCAN+rVV10, optB88-vdW and RPBE are single points on those structures. optB88-vdW is close kin to rev-vdW-DF2, so their agreement shows little, and RPBE has no dispersion, so it binds large fragments too weakly. A star marks what is adsorbed. Each fragment is alone in its cell on a clean face, where a film that grows is crowded and rough. Energies are electronic, with no zero-point energy unless they say so. The slab is Rh80, with its lowest 48 atoms held, in a cell of 1.16 nm² by 25 Å, with a dipole correction. Its k-mesh is 2×2 shifted for structures and 3×3 for energies, which are extrapolated from a Gaussian smearing of 0.2 eV. Each energy had a search for lower electronic states. rev-vdW-DF2's also tested for a magnet, and the other methods have spin only where it found one. Wavenumbers are with the slab held still, so by the reduced mass the stretch of a bond to one of its atoms is too low, by up to about half where that atom is much the lighter. Reactants and products are each at their lowest found, and apart, from runs that aren't among those timed here. Atoms count as bonded within 1.22 times the sum of their covalent radii plus 0.1 Å, and hollows of different stacking aren't told apart.", "search": "The learned potential PET-MAD began 18 scans and 40 guesses with the bonds half made, and refined the lowest, which it also tried at 24 other places. Another learned potential climbed from 32 copies of the lowest tops. DFT tried 2 of the lowest paths, and a lower one may exist. Moves between sites and conformers are taken to be faster than the step. One calculator jumped between all these structures, which is the likely cause of any warning on its trajectory's energy.", "known_errors": ["Against 15 barriers of small molecules on Ru, Rh, Ir and NiAl, derived from measurements (three are those of functionals that match molecular beams, one of them RPBE), the mean absolute error was 0.41 eV (46% of the mean size) in rev-vdW-DF2, 0.50 (55%) in r²SCAN+rVV10, 0.35 (39%) in optB88-vdW and 0.16 (18%) in RPBE. On average rev-vdW-DF2 put the 7 from the gas 0.56 eV (77%) too low, the 5 splittings on the surface 0.29 eV (31%) too low and the 3 recombinations 0.28 eV (22%) too high. In rev-vdW-DF2, 29 differences between them of over 0.2 eV (0.87 on average) were 58% off, and 86% had the right sign. So rev-vdW-DF2 missed our pass mark (0.2 eV and 25%, with differences under 50% off and 85% right in sign). RPBE met it. Trends between faces are barely tested. No measured case had a halogen, a precursor or a large ligand, or was on Mo or a silicide.", "A random 162 steps were searched again on PET-MAD alone, about three times as hard and from another seed. In rev-vdW-DF2 its top was over 0.1 eV lower (about 14% of a typical barrier) in 24, and that much higher in 11. Only 10 of the lower ones were converged saddles that lead to the products, and those were at most 0.5 eV lower.", "As a test of the program alone, VASP made r²SCAN+rVV10 single points on the same structures for 1099 steps of smaller fragments without spin. Its barriers differed from our DFT code's by a mean 0.004 eV (0.6% of their mean size), and by at most 0.03."], "outcome": "The top is a saddle that was converged on DFT's forces, with a negative curvature along its mode. DFT relaxations from its two sides gave the structures before and after it. Those could stop at 0.05 eV/Å, so either may be a shelf and no true minimum.", "top_above_the_reactants_eV": {"rev-vdW-DF2": 1.2, "r²SCAN+rVV10": 1.48, "optB88-vdW": 1.18, "RPBE": 0.83, "range": "0.65 eV, 55% of their mean size (0.30 eV without RPBE)"}, "reaction_energy_eV": {"rev-vdW-DF2": -0.05, "r²SCAN+rVV10": 0.05, "optB88-vdW": -0.07, "RPBE": -0.45, "range": "0.50 eV, 323% of their mean size (0.12 eV without RPBE)", "signs": "differ"}, "rates": {"about": "By transition-state theory, at kT/h over the highest in free energy of the top and the two sides, with no tunnelling, diffusion or count of equivalent paths. Where two fragments meet, a constant is per site, and is to be multiplied by both coverages. The adsorbate's atoms vibrate harmonically on a rigid slab, with imaginary modes and those under 50 cm⁻¹ raised to that, which understates the entropy of what is loosely bound.", "°C": [200, 300, 400], "forward": {"rev-vdW-DF2_zero_point_change_to_the_top_eV": -0.14, "rev-vdW-DF2_prefactor_over_the_top_at_300_°C_per_s": "2.9e+13", "log10_rate_constant_per_s": {"rev-vdW-DF2": [2.1, 4.1, 5.6], "r²SCAN+rVV10": [-0.9, 1.7, 3.5], "optB88-vdW": [2.3, 4.3, 5.7], "RPBE": [6.1, 7.4, 8.4], "range": [7.0, 5.7, 4.9], "range_without_RPBE": [3.2, 2.6, 2.2]}}, "backward": {"rev-vdW-DF2_zero_point_change_to_the_top_eV": -0.15, "rev-vdW-DF2_prefactor_over_the_top_at_300_°C_per_s": "4.4e+12", "log10_rate_constant_per_s": {"rev-vdW-DF2": [1.0, 3.0, 4.5], "r²SCAN+rVV10": [-0.9, 1.4, 3.1], "optB88-vdW": [0.9, 3.0, 4.5], "RPBE": [0.7, 2.8, 4.3], "range": [1.9, 1.6, 1.4], "range_without_RPBE": [1.9, 1.6, 1.4]}}}, "in_rev-vdW-DF2": {"apart": {"CHCCHO*": "C to 2 Rh (×2); C to 1 Rh; O to 2 Rh", "O*": "O to 4 Rh", "CHCCO*": "C to 2 Rh (×2); C to 1 Rh", "OH*": "O to 2 Rh"}, "along_the_path": {"before": {"eV_against_the_top_on_the_structures_mesh": -0.58, "parting_C4–H5_Å": 1.11, "forming_H5–O7_Å": 2.16, "bonded": "C to 2 Rh (×2); O to 2 Rh"}, "top": {"eV_against_the_top_on_the_structures_mesh": 0.0, "parting_C4–H5_Å": 1.39, "forming_H5–O7_Å": 1.2, "bonded": "C to 2 Rh (×2); O to 2 Rh"}, "after": {"eV_against_the_top_on_the_structures_mesh": -1.04, "parting_C4–H5_Å": 2.51, "forming_H5–O7_Å": 0.98, "bonded": "C to 2 Rh (×2); O to 2 Rh"}}, "at_the_top": {"bonds_to_the_slab_Å": {"C1–Rh(s)": [2.05, 2.05], "C3–Rh(s)": [2.06, 2.06], "O7–Rh(s)": [1.99, 1.99]}, "own_bonds_Å": {"C1–H2": 1.1, "C1–C3": 1.44, "C3–C4": 1.46, "C4–H5": 1.39, "C4–O6": 1.2, "H5–O7": 1.2}, "bader_charge_e": -0.92, "bader_charges_e": {"C1": -0.22, "H2": 0.08, "C3": -0.21, "C4": 0.85, "H5": 0.37, "O6": -1.0, "O7": -0.81}, "work_function_eV": {"clean": 5.37, "with_it": 5.61}, "d_band_centre_of_the_bonded_atoms_when_clean_eV": -1.69, "largest_move_of_a_slab_atom_Å": 0.1, "wavenumbers_cm-1": "1234i 22 132 207 274 320 343 355 365 422 534 539 722 743 819 1034 1035 1113 1220 1721 2976", "structure_Å": "C1 0.00 0.00 1.52; H2 0.00 -0.53 2.48; C3 0.00 1.44 1.45; C4 0.00 2.33 2.61; H5 0.00 3.62 2.11; O6 0.01 2.16 3.79; O7 0.00 4.65 1.50; Rh(s) 1.33 -0.61 0.08; Rh(s) -1.33 -0.61 0.08; Rh(s) 1.37 2.08 0.05; Rh(s) -1.37 2.08 0.05; Rh(s) 1.40 4.80 0.09; Rh(s) -1.40 4.80 0.09"}}, "run_times": ["a search for a fragment's poses with the learned potential PET-MAD (86 atoms): 706 s on 16 vCPUs (Intel Xeon).", "a search for a step's saddles with the learned potential PET-MAD (87 atoms): 2,050 s on 16 vCPUs (AMD EPYC).", "rev-vdW-DF2 search for a saddle and its ends in our DFT code, with the learned potential PET-MAD choosing the steps (87 atoms): 1,350 s on 16 vCPUs (Intel Xeon).", "rev-vdW-DF2 relaxation of a slab in our DFT code (80 atoms): 67 s on 16 vCPUs (Intel Xeon).", "rev-vdW-DF2 single point on a slab in our DFT code, with a search for lower electronic states, 3 runs (80 to 87 atoms): 36 to 1,029 s each on 16 vCPUs (AMD EPYC, Intel Xeon).", "r²SCAN+rVV10 single point on a slab in our DFT code, with a search for lower electronic states, 2 runs (80 to 87 atoms): 157 to 430 s each on 16 vCPUs (AMD EPYC, Intel Xeon).", "optB88-vdW single point on a slab in our DFT code, with a search for lower electronic states, 2 runs (80 to 87 atoms): 67 to 129 s each on 16 vCPUs (AMD EPYC, Intel Xeon).", "RPBE single point on a slab in our DFT code, with a search for lower electronic states, 2 runs (80 to 87 atoms): 58 to 153 s each on 16 vCPUs (AMD EPYC, Intel Xeon).", "searches for saddles and their ends with a learned potential, and not DFT (87 atoms): 7 s on one shared H100.", "rev-vdW-DF2 force constants of an adsorbate by finite differences in our DFT code, 2 runs (87 atoms): 342 to 611 s each on 16 vCPUs (AMD EPYC)."]}